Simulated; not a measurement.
{"formula": "K2Fe2(SO4)3", "space_group": "P2_12_12_1", "property": "relaxed structure and formation energy", "method": {"name": "r²SCAN+U (U = 2.5 eV on Fe)", "program": "dft", "known_error": "On oxides and halides with a U in our tests, it missed measured formation enthalpies by 0.03 eV per atom and volumes by 1% on average. Its competing phases and elements may have used any of our builds. Put on one zero, their energies agreed within 0.13 meV per atom in nine of ten, but about one magnetic run in fifty ended in another state."}, "notes": ["A learned potential took the relaxation's first steps, and DFT finished it. No distortion of lower symmetry was looked for, except any that an order of spins or orbitals brings, so the crystal may be unstable against one.", "The hull is built from a list of measured and predicted phases of these elements, in the same method. Most of those were relaxed by a learned potential and then loosely by DFT, which in a few left the potential's cell as it was.", "The energies of the metals with a U, and of O₂, F₂ and Cl₂, each have a shift that is fitted to measured formation enthalpies.", "A label such as K1 counts that element's sites, in the structure's order.", "The formation energy is relative to bcc K, Fe's fitted energy, orthorhombic S₈ and O₂'s fitted energy.", "In our tests on oxides, the gap in r²SCAN with a U missed measured ones by 0.5 eV on average, and was about as often too wide as too narrow.", "r²SCAN+U can choose the wrong magnetic order, or give one to a crystal that really has none.", "With a U, an order of the d orbitals can distort a crystal far more than it really does."], "caution": "Some of these results are doubtful; see the notes after them.", "structure": {"cell": {"a": 9.941, "b": 10.013, "c": 10.05}, "sites": [["K", "4a", 0.0607, 0.0406, 0.0531], ["K", "4a", 0.1971, 0.3311, 0.6854], ["Fe", "4a", 0.0752, 0.8924, 0.4012], ["Fe", "4a", 0.1578, 0.6887, 0.8421], ["S", "4a", 0.0305, 0.2164, 0.3735], ["S", "4a", 0.1312, 0.9988, 0.7066], ["S", "4a", 0.2391, 0.3823, 0.0108], ["O", "4a", 0.0076, 0.5801, 0.1684], ["O", "4a", 0.0162, 0.3102, 0.2615], ["O", "4a", 0.0269, 0.1038, 0.7027], ["O", "4a", 0.0593, 0.7628, 0.0191], ["O", "4a", 0.0793, 0.8839, 0.7826], ["O", "4a", 0.1034, 0.3228, 0.9962], ["O", "4a", 0.1641, 0.6992, 0.4336], ["O", "4a", 0.168, 0.9567, 0.5696], ["O", "4a", 0.1722, 0.2185, 0.4194], ["O", "4a", 0.2193, 0.6092, 0.6517], ["O", "4a", 0.2422, 0.5187, 0.9539], ["O", "4a", 0.2477, 0.9441, 0.2687]], "relaxed_in": "r²SCAN+U (U = 2.5 eV on Fe)", "before_relaxation": {"source": "a measured one from the Crystallography Open Database", "space_group": "P2_13", "cell": {"a": 10.005}, "sites": [["K", "4a", 0.0502, 0.0502, 0.0502], ["K", "4a", 0.8135, 0.8135, 0.8135], ["Fe", "4a", 0.335, 0.335, 0.335], ["Fe", "4a", 0.5943, 0.5943, 0.5943], ["S", "12b", 0.0174, 0.221, 0.376], ["O", "12b", 0.003, 0.0612, 0.7353], ["O", "12b", 0.0066, 0.0845, 0.3244], ["O", "12b", 0.0403, 0.8108, 0.2202], ["O", "12b", 0.0912, 0.8459, 0.754]]}}, "values": {"formation_energy_eV_per_atom": -1.829, "energy_above_hull_meV_per_atom": 0, "band_gap_eV": 3.31, "gap_is_direct": true, "least_direct_gap_eV": 3.31, "density_g_per_cm3": 3.17, "volume_Å3_per_atom": 13.16, "magnetic_order": "antiferromagnetic", "kind_of_order_is_decided_in_this_method": false, "net_moment_μB_per_formula_unit": 0.0, "dimensions_of_bonding": 3, "is_polar": false, "nearest_neighbours_Å": {"S–O": 1.47, "Fe–O": 2.03, "K–O": 2.7}, "neighbours": {"K1": "13 O at 2.70 to 3.59 Å [3 more O at 3.95 to 3.98 Å]", "K2": "12 O at 2.81 to 3.34 Å [1 more O at 3.51 Å]", "Fe1 and Fe2": "6 O at 2.03 to 2.23 Å [FeO₆ octahedron, angles 76 to 105°]", "S1, S2 and S3": "4 O at 1.47 to 1.49 Å", "O1, O4, O5 and O6": "1 S at 1.47 to 1.48 Å, 1 Fe at 2.16 to 2.19 Å (S–O–Fe 125 to 140°) and 2 K at 2.80 to 3.26 Å", "O2, O3, O9 and O10": "1 S at 1.47 to 1.48 Å, 1 Fe at 2.04 to 2.16 Å (S–O–Fe 131 to 157°) and 1 K at 2.81 to 3.06 Å", "O7": "1 S at 1.48 Å, 1 Fe at 2.15 Å (S–O–Fe 147°) and 2 K at 2.74 and 2.87 Å", "O8": "1 S at 1.49 Å, 1 Fe at 2.03 Å (S–O–Fe 139°) and 1 K at 2.70 Å", "O11": "1 S at 1.48 Å, 1 Fe at 2.21 Å (S–O–Fe 154°) and 3 K (1 at 2.83, 1 at 3.22 and 1 at 3.32 Å)", "O12": "1 S at 1.47 Å, 1 Fe at 2.23 Å (S–O–Fe 166°) and 3 K (1 at 2.93, 1 at 3.01 and 1 at 3.44 Å)"}, "shortest_distances_of_other_pairs_Å": {"K–S": 3.34, "K–Fe": 3.74}, "lowest_mixture_of_other_formulas": [{"formula": "FeSO4", "space_group": "Cmcm", "share_of_atoms": 0.632, "formation_energy_eV_per_atom": -1.642, "structure_is_from": "the Materials Project"}, {"formula": "K2SO4", "space_group": "Pnma", "share_of_atoms": 0.368, "formation_energy_eV_per_atom": -2.132, "structure_is_from": "the Materials Project"}], "energy_above_that_mixture_meV_per_atom": -7}, "measured": ["The calculation began from the structure of COD 4345348 (doi:10.1021/acs.inorgchem.6b02526).", "Measured on K2Fe2S3O12 (P213): volume 13.18 Å³/atom (293 K, diffraction)."], "notes_on_the_results": {"notes": ["The crystal's relaxation moved far from the starting structure.", "The crystal's relaxation began in space group P2_13 with 76 atoms in the primitive cell, and didn't keep that symmetry.", "Through its 6 O, each Fe shares corners with 6 S. Through its 4 O, each S shares corners with 4 Fe. That count leaves out K.", "Another structure of this formula, one from the Materials Project in space group P2_13, lies 7 meV per atom above the crystal.", "The magnetic order is undecided, since the lowest states are too close to rank with confidence.", "Occupations of the d shells' natural orbitals, out of 1 for each spin, with U = 2.5 eV on Fe: Fe2, majority 1.00 × 3, 0.99 × 2 and minority 0.99, 0.09, 0.06, 0.03 × 2; Fe1, majority 1.00 × 3, 0.99 × 2 and minority 0.99, 0.10, 0.06, 0.03 × 2.", "The electrons with a U may settle in several states, and the search for others didn't end, so a lower one may have been missed. The orbitals with a U have less symmetry than the starting structure, and the atoms were free to follow.", "The band gap is direct, at the zone-boundary point k = (0, 0, 0.5). The valence bands are as high at the zone-boundary point k = (0, 0.5, 0.5), to within 0.01 eV. Here k is in the reciprocal axes of the conventional cell."]}, "run_times": {"relaxation_and_ground_state": ["The learned potential PET-OMat, first guess at the structure, which DFT may not use (76 atoms): 24 s on 4 vCPUs (AMD EPYC).", "r²SCAN+U single point (76 atoms, 3×3×3 k-mesh, spin-polarised): 2.3 min on 16 vCPUs (Intel Xeon).", "r²SCAN+U search for the lowest filling of the orbitals, 2 runs (76 atoms, spin-polarised, light settings): 10 min (2 k-points) and 61 min (4 k-points) on 16 vCPUs (Intel Xeon).", "r²SCAN+U single point, 53 runs (spin-polarised): from 33 s (76 atoms, 8 k-points, light settings) to 13 min (76 atoms, 36 k-points) on 16 vCPUs, summing to 1.9 h.", "r²SCAN+U single point (76 atoms, 8 k-points, light settings): 30 s on 4 vCPUs (Intel Xeon).", "r²SCAN+U relaxation, 2 runs (76 atoms, 3×3×3 k-mesh, spin-polarised): 9.9 min (12 steps) and 12 min (15 steps) on 16 vCPUs (Intel Xeon).", "r²SCAN+U search for the lowest filling of the orbitals, with its SCF unconverged (76 atoms, 2 k-points, spin-polarised, light settings): 8.0 min on 4 vCPUs (Intel Xeon).", "r²SCAN+U single point with band energies, 2 runs (76 atoms, 36 k-points, spin-polarised): 4.9 min (bands at 30 k-points) and 6.4 min (bands at 59 k-points) on 16 vCPUs (Intel Xeon).", "Together these used 59 vCPU-hours."]}}